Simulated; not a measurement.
{"formula": "Pt3AgZn4", "space_group": "Pmmm", "property": "Bader charges", "method": {"name": "r²SCAN, with Bader's analysis of the density", "program": "our DFT code", "known_error": "In our tests on over 100 crystals, our DFT code's and VASP's mean charges of an element differed by 0.01 e in the median, and by about 0.3 e at most, in perchlorates, where our DFT code's match a calculation with all the electrons."}, "notes": ["Sites are numbered by element in the order of the structure's list, and are given only where an element's atoms differ by 0.05 e or more.", "A Bader charge is not an oxidation state: in a salt it's usually smaller, and in an alloy it also counts how the atoms share the space.", "Our own script averages the atoms' charges, and gives any maximum of the density on a bond between two like atoms of a non-metal or metalloid to those atoms.", "Electrons between the atoms, as in an electride, count as an atom's unless the density has a maximum there.", "The values leave out spin–orbit coupling."], "values": {"mean_charges_e": {"Pt": -0.76, "Ag": -0.14, "Zn": 0.6}, "charges_of_unlike_sites_e": {"Zn1": 0.66, "Zn2": 0.55, "Zn3": 0.6}, "mean_basin_volumes_Å3": {"Pt": 19.0, "Ag": 16.3, "Zn": 10.7}}, "structure": {"cell": {"a": 2.865, "b": 4.481, "c": 9.027}, "sites": [["Pt", "1a", 0, 0, 0], ["Pt", "2r", 0, 0.5, 0.2573], ["Ag", "1c", 0, 0, 0.5], ["Zn", "1f", 0.5, 0.5, 0], ["Zn", "1h", 0.5, 0.5, 0.5], ["Zn", "2s", 0.5, 0, 0.2405]], "relaxed_in": "r²SCAN", "starting_structure": "a calculated one from the Alexandria database"}, "ground_state": {"method": "r²SCAN", "program": "our DFT code", "energy_above_hull_meV_per_atom": 47, "magnetic_order": "none"}, "run_times": {"this_property": ["Our DFT code, r²SCAN single point with Bader charges (8 atoms, 756 k-points): 39 s on 4 vCPUs (AMD EPYC)."]}}